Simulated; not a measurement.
{"formula": "Gd2US5", "space_group": "Pnma", "property": "surface energy and band edges", "of": {"face": "(1 0 0)", "termination": "S, with Gd2S at 0.42 Å beneath it as cut"}, "method": {"name": "r²SCAN on a slab", "program": "dft"}, "notes": ["The cut breaks 20.1 Gd–S (2.85 to 2.92 Å) bonds per nm², for the two new faces together.", "The slab is bare and stoichiometric. A learned potential (PET-OMat, with Tb for Gd) chose its cut and starting positions, from which r²SCAN relaxed it, with its middle held.", "The values leave out spin–orbit coupling.", "The remaining notes are on the crystal's structure and ground state.", "A partly filled 5f shell has several states in r²SCAN, and a calculation can end in one that is up to 0.1 eV per atom above the lowest, with another gap and another ranking of the magnetic orders.", "The ground state's moments on uranium are the spins alone, without the orbital moments that spin–orbit coupling brings. The real moments on uranium, and their order, may be quite different, or they may vanish.", "r²SCAN puts the filled 5f levels of uranium too high and the empty ones too low, so the real gap may be much wider than r²SCAN's.", "With spin–orbit coupling a gap in r²SCAN is usually too narrow, so it needn't be nearer the real one than the gap without.", "r²SCAN can choose the wrong magnetic order, or give one to a crystal that really has none."], "caution": "Some of these results are doubtful; see the notes after them.", "values": {"surface_energy_J_per_m2": null, "ionisation_energy_eV": null, "electron_affinity_eV": null}, "structure": {"cell": {"a": 11.763, "b": 8.013, "c": 7.449}, "sites": [["Gd", "8d", 0.1784, 0.0011, 0.0153], ["U", "4c", 0.489, 0.25, 0.0768], ["S", "4c", 0.2164, 0.25, 0.2973], ["S", "4c", 0.3149, 0.25, 0.8264], ["S", "4c", 0.4996, 0.25, 0.4604], ["S", "8d", 0.0998, 0.0436, 0.6601]], "relaxed_in": "r²SCAN", "starting_structure": "a calculated one from the Materials Project", "slab": {"atoms": 64, "thickness_A": 23.5, "surface_cell": {"a": 7.45, "b": 8.01, "gamma": 90.0}}}, "ground_state": {"method": "r²SCAN", "program": "dft", "energy_above_hull_meV_per_atom": 0, "magnetic_order": "ferrimagnetic", "kind_of_order_is_decided_in_this_method": false}, "notes_on_the_results": {"notes": ["More than 3.5 Å below the face, neighbouring atoms move 0.6 Å against each other as the slab relaxes, so it may no longer be a piece of this crystal. So its figures are unreliable, and none is given as a value.", "The remaining notes are on the crystal's structure and ground state.", "The magnetic order is undecided, since the lowest states are too close to rank with confidence.", "The gap depends on the order: in r²SCAN and on the same k-points, another state, with opposed spins and no net moment, has a gap that is 0.13 eV wider."], "on_the_method": {"known_error": "None applies, since it gives no value."}}, "run_times": {"this_property": ["The learned potential PET-OMat, first guess at the structure, which DFT may not use (32 atoms): 9 s on 4 vCPUs (AMD EPYC).", "The learned potential PET-OMat, screening and relaxations of candidate slabs, 4 runs: from 69 s (at most 96 atoms, 1 face) to 7.8 min (at most 96 atoms, 13 faces) on 16 vCPUs (AMD EPYC), summing to 13 min.", "r²SCAN relaxation in a fixed cell, 8 runs (spin-polarised, cell with vacuum): from 4.8 min (32 atoms, 9 k-points, 7 steps) to 27 min (96 atoms, 6 k-points, 6 steps) on 16 vCPUs, summing to 93 min.", "r²SCAN single point, 14 runs (spin-polarised): from 68 s (32 atoms, 60 k-points) to 14 min (64 atoms, 16 k-points, cell with vacuum) on 16 vCPUs (Intel Xeon), summing to 81 min.", "r²SCAN single point with band energies, 6 runs (spin-polarised): from 55 s (32 atoms, 18 k-points, bands at 1 k-point) to 23 min (96 atoms, 8 k-points, bands at 17 k-points, cell with vacuum) on 16 vCPUs (Intel Xeon), summing to 67 min.", "HSE06 single point, 2 runs (32 atoms, 18 k-points, spin-polarised): 23 to 27 min each on 32 vCPUs (Intel Xeon).", "PBEsol+U single point, 2 runs (32 atoms, 4 k-points, spin-polarised): 1.7 to 3.0 min each on 4 vCPUs (AMD EPYC).", "PBEsol+U search for the lowest filling of the orbitals (32 atoms, 4 k-points, spin-polarised, light settings): 6.3 min on 4 vCPUs (AMD EPYC).", "HSE06 single point, with its SCF unconverged, 4 runs (64 atoms, spin-polarised, cell with vacuum): from 45 min (4 k-points) to 84 min (6 k-points) on 32 vCPUs (Intel Xeon), summing to 3.9 h.", "HSE06 single point, with its SCF unconverged, 2 runs (32 atoms, 6 k-points, spin-polarised, cell with vacuum): 11 to 14 min each on 16 vCPUs (Intel Xeon).", "Together these used 227 vCPU-hours.", "These runs were for 4 cuts of its faces together."]}}